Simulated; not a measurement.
{"formula": "AgMg2InS4", "space_group": "I-42m", "property": "relaxed structure and formation energy", "method": {"name": "r²SCAN", "program": "dft", "known_error": "On compounds other than oxides and halides in our tests, it missed measured formation enthalpies by 0.06 eV per atom and volumes by 1.6% on average. Its competing phases and elements may have used any of our builds. Put on one zero, their energies agreed within 0.13 meV per atom in nine of ten, but about one magnetic run in fifty ended in another state."}, "notes": ["A learned potential took the relaxation's first steps, and DFT finished it. No distortion of lower symmetry was looked for, except any that an order of spins or orbitals brings, so the crystal may be unstable against one.", "The hull is built from a list of measured and predicted phases of these elements, in the same method. Most of those were relaxed by a learned potential and then loosely by DFT, which in a few left the potential's cell as it was.", "In our tests the cohesive energies of 22 transition metals missed by 0.4 eV per atom on average, and a compound carries its elements' errors in proportion.", "Our list of phases has no other structure of this formula, so none was compared.", "r²SCAN puts Cu's and Ag's filled d levels too high, so such a compound's gap is typically 0.6 to 1.1 eV too narrow, and can close."], "values": {"formation_energy_eV_per_atom": -1.111, "energy_above_hull_meV_per_atom": 15, "cohesive_energy_eV_per_atom": 3.67, "band_gap_eV": 2.22, "gap_is_direct": true, "least_direct_gap_eV": 2.22, "density_g_per_cm3": 3.51, "volume_Å3_per_atom": 23.6, "magnetic_order": "none", "dimensions_of_bonding": 3, "is_polar": false, "nearest_neighbours_Å": {"Mg–S": 2.45, "In–S": 2.47, "Ag–S": 2.57}, "neighbours": {"Ag": "4 S at 2.57 Å [AgS₄ tetrahedron]", "Mg": "4 S at 2.45 Å [MgS₄ tetrahedron]", "In": "4 S at 2.47 Å [InS₄ tetrahedron]", "S": "2 Mg at 2.45 Å, 1 In at 2.47 Å and 1 Ag at 2.57 Å"}, "lowest_mixture_of_other_formulas": [{"formula": "MgS", "space_group": "Fm-3m", "share_of_atoms": 0.5, "formation_energy_eV_per_atom": -1.677, "structure_is_from": "the Materials Project"}, {"formula": "AgInS2", "space_group": "I-42d", "share_of_atoms": 0.5, "formation_energy_eV_per_atom": -0.576, "structure_is_from": "the Materials Project"}], "energy_above_that_mixture_meV_per_atom": 15}, "structure": {"cell": {"a": 5.797, "c": 11.238}, "sites": [["Ag", "2a", 0, 0, 0], ["Mg", "4d", 0, 0.5, 0.25], ["In", "2b", 0, 0, 0.5], ["S", "8i", 0.2429, 0.2429, 0.3698]], "relaxed_in": "r²SCAN", "before_relaxation": {"source": "a calculated one from the Alexandria database", "space_group": "I-42m", "cell": {"a": 5.825, "c": 11.358}, "sites": [["Ag", "2a", 0, 0, 0], ["Mg", "4d", 0, 0.5, 0.25], ["In", "2b", 0, 0, 0.5], ["S", "8i", 0.2436, 0.2436, 0.3697]]}}, "notes_on_the_results": {"notes": ["Through its 4 S, Ag shares corners with 8 Mg and 4 In. Through its 4 S, Mg shares corners with 4 Ag, 4 Mg (Mg–S–Mg 113°) and 4 In. Through its 4 S, In shares corners with 4 Ag and 8 Mg.", "The formation energy is relative to fcc Ag, hcp Mg, tetragonal In and orthorhombic S₈.", "No moments survive from a start with parallel spins.", "The band gap is direct, at Γ."]}, "run_times": {"relaxation_and_ground_state": ["The learned potential PET-MAD, first guess at the structure, which DFT may not use (8 atoms): 12 s on 4 vCPUs (AMD EPYC).", "r²SCAN single point, 2 runs (8 atoms): 8 s (75 k-points, spin-polarised) and 8 s (200 k-points) on 4 vCPUs (AMD EPYC).", "r²SCAN relaxation (8 atoms, 75 k-points, 4 steps): 9 s on 4 vCPUs (AMD EPYC).", "r²SCAN single point with band energies, 2 runs (8 atoms, 75 k-points): 5 s (bands at 3 k-points) and 9 s (bands at 49 k-points) on 4 vCPUs (AMD EPYC).", "Together these used 3.4 vCPU-minutes."]}}